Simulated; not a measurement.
{"formula": "LaIrCd", "space_group": "Cmcm", "property": "orbital make-up of the electronic states", "method": {"name": "r²SCAN, with Löwdin's projections of the states", "program": "our DFT code", "known_error": "In our tests on 61 crystals, our DFT code and VASP agreed within 0.05 eV on a centre and 1 point on a share nine times in ten, but another choice of orbitals often changes a share by 10 to 60% of itself, and typically moves a centre by 0.1 eV, or by 0.3 for an early metal's d and 0.7 for a metal's p."}, "notes": ["Our DFT code projects the states on free atoms' orbitals, made orthogonal by Löwdin's method, and our own script averages over energy, so counts and shares are approximate.", "A shell's centre is the mean energy of the middle 80% of its filled states, over all its element's atoms, and its marks are the means around their 10% and 90% points. Its count includes its share of the bonds, so a formally empty shell has one too.", "In our tests against measurement (in arXiv:1505.05245 and arXiv:2007.11150), r²SCAN put the d states of Zn and Cd 1.6 to 3.2 eV too high.", "Energies are from the Fermi level, and states are counted down to −12 eV, or −17 for La 5d and Cd 4d. A shell may have gaps between its marks, so its centre is a mean and needn't be a level. Weight in a distant band can pull a mark far out, and the centre too.", "Densities of states are of both spins, and are converged to about 5%, except beside narrow peaks and in dips. Those at the Fermi level are averaged over about 0.1 eV, so beside a steep edge they take in its tail.", "The rest of the states lies in shells that aren't named, such as most elements' outer s, or in no orbital, as between the atoms. Most metals' empty p shells aren't projected on, so their neighbours' counts and shares take in part of that weight.", "The d shell of La is wide enough to take in part of the neighbours' states, so its weight in the filled states and at the Fermi level can be too high.", "The f shell of La is empty in the free atom, so its count is mixed in from other states, and its weight in the filled states and at the Fermi level depends much on the projection.", "These states are calculated without spin–orbit coupling, which would split Ir 5d."], "caution": "The crystal's structure or ground state is in some doubt; see the notes after the results.", "values": {"filled_shells": {"La 5d": {"electrons_per_atom": 2.3, "centre_eV": -2.65, "lower_mark_eV": -4.9, "upper_mark_eV": -0.7}, "La 4f": {"electrons_per_atom": 0.2, "centre_eV": -1.79, "lower_mark_eV": -3.7, "upper_mark_eV": -0.5}, "Ir 5d": {"electrons_per_atom": 8.1, "centre_eV": -2.45, "lower_mark_eV": -3.9, "upper_mark_eV": -0.9}, "Cd 4d": {"electrons_per_atom": 10.0, "centre_eV": -9.06, "lower_mark_eV": -9.3, "upper_mark_eV": -8.8}}, "states_at_the_fermi_level_per_eV_per_atom": 0.48, "mean_states_per_eV_per_atom_in_ranges_from_the_fermi_level": {"−1.5 to 0 eV": 0.8, "−0.3 to 0 eV": 0.37, "0 to 0.3 eV": 0.51, "0 to 1.5 eV": 0.59}, "shares_at_the_fermi_level_percent": {"Ir 5d": 29, "La 5d": 28, "La 4f": 5, "the rest": 38}, "states_at_the_fermi_level_per_eV_per_atom_of_its_element": {"La 5d": 0.4, "La 4f": 0.069, "Ir 5d": 0.42, "Cd 4d": 0.005}}, "structure": {"cell": {"a": 4.035, "b": 17.666, "c": 4.056}, "sites": [["La", "4c", 0, 0.095, 0.25], ["Ir", "4c", 0, 0.4491, 0.25], ["Cd", "4c", 0, 0.2907, 0.25]], "relaxed_in": "r²SCAN", "starting_structure": "a calculated one from the Alexandria database"}, "ground_state": {"method": "r²SCAN", "program": "our DFT code", "energy_above_hull_meV_per_atom": 21, "magnetic_order": "none"}, "notes_on_the_results": {"notes": ["Within 1.5 eV of the Fermi level the density of states, per eV and atom and averaged over about 0.1 eV, is highest (1.28) at −1.15 eV. Within 1.5 eV of the Fermi level it is lowest (0.27) at −0.25 eV.", "The remaining notes are on the crystal's structure and ground state.", "The crystal lies 21 meV per atom above another structure of this formula, one built by analogy with a form of CeIrGa, in space group Pnma."]}, "run_times": {"this_property": ["Our DFT code, r²SCAN single point with density of states (6 atoms, 9×9×9 k-mesh, 4,624-point k-mesh for the density of states): 45 s on 16 vCPUs (Intel Xeon)."]}}